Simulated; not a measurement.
{"formula": "InCl", "space_group": "Cmcm", "property": "refractive index and optical absorption", "method": {"name": "r²SCAN+rVV10 by independent particles, moved to HSE06's gap, without excitons, local fields, phonons or spin–orbit coupling", "program": "dft", "known_error": "In our tests on 54 crystals with direct gaps over 1.2 eV, it missed the refractive index measured below the gap by 3% on average, while Abbe numbers were about a quarter too high, and absorption near the edge was often only half the measured."}, "notes": ["Local fields would lower the index and the absorption most for light polarised perpendicular to its layers. In our tests on four layered semiconductors, that index less the one within the layers was 0.2 to 0.6 too high, so a large birefringence may be half the real one, and a small one many times too small or of the wrong sign.", "The onsets share the error of HSE06's gap. In our tests on 31 oxides and halides of Zn, Cd, Ga, In, Ge, Sn or Sb, HSE06's gap was nearly always narrower than the measured one, by 0.55 eV on average.", "Coordinates of k are in the reciprocal axes of the conventional cell.", "The remaining notes are on the crystal's structure and ground state.", "The gap of a halide in r²SCAN+rVV10 is typically 25 to 35% too narrow, by our tests."], "caution": "Some of these results are doubtful; see the notes after them.", "structure": {"cell": {"a": 4.187, "b": 12.122, "c": 4.434}, "sites": [["In", "4c", 0, 0.1075, 0.25], ["Cl", "4c", 0, 0.3395, 0.25]], "relaxed_in": "r²SCAN+rVV10", "starting_structure": "a calculated one from the Materials Project"}, "values": {"refractive_index_at_long_wavelengths": 2.53, "electronic_permittivity": 6.4, "refractive_index_at_589_nm": 2.86, "refractive_index_at_589_nm_by_polarisation": {"along a": 2.61, "along b": 2.83, "along c": 3.13}, "birefringence_at_long_wavelengths": 0.281, "birefringence_at_589_nm": 0.522, "abbe_number": null, "onset_of_direct_absorption_at_1_per_μm_eV": 1.84, "onset_above_band_gap_eV": 0.4, "onset_of_direct_absorption_at_10_per_μm_eV": 2.69, "direct_absorption_at_589_nm_per_μm": 1.1, "efficiency_of_an_ideal_solar_cell_0.5_μm_thick_by_direct_absorption_percent": 20.5}, "ground_state": {"method": "r²SCAN+rVV10", "program": "dft", "energy_above_hull_meV_per_atom": 7, "magnetic_order": "none"}, "notes_on_the_results": {"notes": ["Every transition is moved up by 0.32 eV, which makes the least direct gap 1.57 eV, as in HSE06. The band gap in HSE06 is 1.44 eV, and without phonons nothing is absorbed between the two.", "The transition across r²SCAN+rVV10's least direct gap, at a point near k = (0.47, 0, 0), is weak: its Kane energy 2|p|²/m is 0.39 eV, as a mean over polarisations (0.00 along a, 1.2 along b and 0.00 along c). The first transition at that point whose mean Kane energy is 1 eV or more lies 1.18 eV higher.", "Some polarisation reaches 1 per μm at 1.59 eV, and at 2.54 eV all of them do, a spread of 0.95 eV. By axis, it is first reached at 2.54 eV along a, 1.59 eV along b and 2.21 eV along c.", "Up to 9 eV, the mean ε₂, smoothed by 0.1 eV, has peaks of 12 at 3.9 eV, 7.4 at 5.9 eV and 3.6 at 7.8 eV.", "Light of 589 nm lies above the direct gap, so the index there is the real part of a complex one, which we haven't tested and which can change fast with the wavelength. The mean index rises by 0.3191 from 656 to 486 nm, for an Abbe number of 5.8, which doesn't count, since the crystal absorbs at or near those wavelengths.", "Sunlight (AM1.5G) offers 31.3 mA/cm² above the band gap of 1.44 eV, of which a film 500 nm thick on a mirror, with no reflection at its front, absorbs 19.7 by direct transitions. With only the radiative loss of a perfect absorber with that gap, a film's efficiency would be 20.5%."]}, "run_times": {"this_property": ["HSE06 single point with band energies (4 atoms, 144 k-points, bands at 3 k-points): 11 s on 16 vCPUs (AMD EPYC).", "r²SCAN+rVV10 single point with independent-particle optics (4 atoms, 160 k-points, 80-point k-mesh for the optics, 41 bands, k·p interpolation between the k-points): 24 s on 4 vCPUs (AMD EPYC).", "r²SCAN+rVV10 single point with independent-particle optics (4 atoms, 160 k-points, 1 k-point for the optics, 7 empty bands): 11 s on 4 vCPUs (AMD EPYC).", "Together these used 5.3 vCPU-minutes."]}}